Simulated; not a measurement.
{"formula": "Cs2OSeCl4", "space_group": "Cmcm", "property": "electric field gradients and quadrupole couplings", "method": {"name": "r²SCAN+rVV10", "program": "dft", "known_error": "In our tests on 74 crystals, 83 quadrupole couplings of various elements lay typically 10% from the measured ones, and within 25% four times in five, though small ones can be far off."}, "notes": ["The gradients are for atoms at rest. Vzz is the tensor's principal value of largest size. A coupling is the size of eQVzz/h, for the isotope's tabulated quadrupole moment Q (Stone, IAEA, INDC(NDS)-0833, 2021). A site's number counts its element's sites in the structure's order.", "The remaining notes are on the crystal's structure and ground state.", "The gap of a halide in r²SCAN+rVV10 is typically 25 to 35% too narrow, by our tests."], "caution": "Some of these results are doubtful; see the notes after them.", "values": {"sites": {"Cs1": {"Vzz_1e21_V_per_m2": -2.54, "asymmetry": 0.93, "isotope": "133Cs", "quadrupole_coupling_size_MHz": 0.211, "highest_NQR_line_MHz": 0.041}, "Cs2": {"Vzz_1e21_V_per_m2": -3.96, "asymmetry": 0.08, "isotope": "133Cs", "quadrupole_coupling_size_MHz": 0.328, "highest_NQR_line_MHz": 0.07}, "O": {"Vzz_1e21_V_per_m2": 12.8, "asymmetry": 0.02, "isotope": "17O", "quadrupole_coupling_size_MHz": 7.91, "highest_NQR_line_MHz": 2.37}, "Se": {"Vzz_1e21_V_per_m2": -32.8, "asymmetry": 0.02}, "Cl": {"Vzz_1e21_V_per_m2": 15.7, "asymmetry": 0.08, "Vzz_axis": "towards a neighbouring Se", "isotope": "35Cl", "quadrupole_coupling_size_MHz": 31.1, "highest_NQR_line_MHz": 15.6}}}, "structure": {"cell": {"a": 7.42, "b": 15.347, "c": 8.655}, "sites": [["Cs", "4c", 0, 0.0406, 0.25], ["Cs", "4c", 0, 0.726, 0.25], ["O", "4c", 0, 0.2515, 0.25], ["Se", "4c", 0, 0.3562, 0.25], ["Cl", "16h", 0.239, 0.3787, 0.0488]], "relaxed_in": "r²SCAN+rVV10", "starting_structure": "a calculated one, made by putting other elements into a structure from the Materials Project or the Crystallography Open Database and relaxing it with the learned potential PET-OMat"}, "ground_state": {"method": "r²SCAN+rVV10", "program": "dft", "energy_above_hull_meV_per_atom": 22, "magnetic_order": "none"}, "notes_on_the_results": {"notes": ["Among the atoms of Cl, Vzz lies along 4 different directions.", "By Löwdin's projections, Cl's p orbital along the axis of Vzz holds 1.61 electrons, and the two across it 1.89 each on average. These counts move charge from anions to cations, so they compare only between sites with like neighbours, and to about 0.03 electron. In our tests such counts followed large changes of a gradient, but not always those of about 10%.", "Where the asymmetry is near 1, Vzz's sign and axis say little."]}, "run_times": {"this_property": ["r²SCAN+rVV10 single point with electric field gradients (16 atoms, 90 k-points): 16 s on 16 vCPUs (Intel Xeon).", "r²SCAN+rVV10 single point (16 atoms, 90 k-points): 20 s on 16 vCPUs (Intel Xeon).", "Together these used 9.6 vCPU-minutes."]}}